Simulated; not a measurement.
{"formula": "TlPt3O4", "space_group": "Fm-3m", "property": "relaxed structure and formation energy", "method": {"name": "r²SCAN", "program": "our DFT code", "known_error": "On oxides and halides in our tests, it missed measured formation enthalpies by 0.07 eV per atom and volumes by 1% on average. Its competing phases and elements may have used any of our builds. Put on one zero, their energies agreed within 0.13 meV per atom in nine of ten, but about one magnetic run in fifty ended in another state."}, "notes": ["A learned potential took the relaxation's first steps, and DFT finished it. No distortion of lower symmetry was looked for, except any that an order of spins or orbitals brings, so the crystal may be unstable against one.", "The values with spin–orbit coupling rest on a further run, with no atom moved. All the others leave it out. In our tests on six compounds, our DFT code and VASP differed by 0.01 eV per atom on average in the coupling's effect on the formation energy.", "The hull is built from a list of measured and predicted phases of these elements, in the same method. Most of those were relaxed by a learned potential and then loosely by DFT, which in a few left the potential's cell as it was.", "In our tests the cohesive energies of 22 transition metals missed by 0.4 eV per atom on average, and a compound carries its elements' errors in proportion.", "Without spin–orbit coupling, which lowers free atoms of Tl, Pb, Bi and Po, the cohesive energy is too high.", "A label such as Tl1 counts that element's sites, in the structure's order.", "The formation energy is relative to hcp Tl, fcc Pt and O₂ molecules.", "Our list of phases has no other structure of this formula, so none was compared.", "The relaxed crystal is itself among the listed phases, one from the Materials Project.", "In our tests on compounds of Rh, Ir, Pd, Pt or Au with oxygen or a halogen, the gap in r²SCAN was typically 30 to 50% narrower than HSE06's, which may itself be too wide.", "With spin–orbit coupling a gap in r²SCAN is usually too narrow, so it needn't be nearer the real one than the gap without."], "values": {"formation_energy_eV_per_atom": -0.68, "energy_above_hull_meV_per_atom": 0, "cohesive_energy_eV_per_atom": 4.49, "band_gap_eV": 1.7, "gap_is_direct": false, "least_direct_gap_eV": 1.81, "density_g_per_cm3": 12.48, "volume_Å3_per_atom": 14.2, "magnetic_order": "none", "formation_energy_with_spin_orbit_eV_per_atom": -0.654, "band_gap_with_spin_orbit_eV": 0.94, "least_direct_gap_with_spin_orbit_eV": 0.94, "dimensions_of_bonding": 3, "is_polar": false, "nearest_neighbours_Å": {"Pt–O": 2.02, "Tl–O": 2.39, "Tl–Pt": 3.42}, "neighbours": {"Tl1": "8 O at 2.39 Å [TlO₈ cube]", "Tl2": "12 Pt at 3.42 Å [cuboctahedron]", "Pt": "4 O at 2.02 Å, 4 Tl at 3.42 Å and 8 Pt at 3.42 Å", "O": "3 Pt at 2.02 Å and 1 Tl at 2.39 Å"}, "lowest_mixture_of_other_formulas": [{"formula": "Tl2Pt2O7", "space_group": "Fd-3m", "share_of_atoms": 0.688, "formation_energy_eV_per_atom": -0.852, "structure_is_from": "the Materials Project"}, {"formula": "Pt", "share_of_atoms": 0.203}, {"formula": "Pt3O4", "space_group": "Pm-3n", "share_of_atoms": 0.109, "formation_energy_eV_per_atom": -0.575, "structure_is_from": "the Materials Project"}], "energy_above_that_mixture_meV_per_atom": -32}, "structure": {"cell": {"a": 9.686}, "sites": [["Tl", "4a", 0, 0, 0], ["Tl", "4b", 0.5, 0.5, 0.5], ["Pt", "24d", 0, 0.25, 0.25], ["O", "32f", 0.1426, 0.1426, 0.1426]], "relaxed_in": "r²SCAN", "before_relaxation": {"source": "a calculated one from the Materials Project", "space_group": "Fm-3m", "cell": {"a": 9.702}, "sites": [["Tl", "4a", 0, 0, 0], ["Tl", "4b", 0.5, 0.5, 0.5], ["Pt", "24d", 0, 0.25, 0.25], ["O", "32f", 0.1426, 0.1426, 0.1426]]}}, "notes_on_the_results": {"notes": ["Through its 8 O, Tl1 shares edges with 12 Pt. Through its 4 O, Pt shares edges with 2 Tl, and corners with 8 Pt (Pt–O–Pt 116°).", "No moments survive from a start with parallel spins.", "The band gap is indirect, from X to a point near k = (0.11, 0.11, 0.11). The least direct gap lies at a point near k = (0.12, 0.11, 0.03). Here k is in the reciprocal axes of the conventional cell."]}, "run_times": {"relaxation_and_ground_state": ["Our DFT code, r²SCAN single point, 2 runs (16 atoms): 5 s (3×3×3 k-mesh) and 8 s (4×4×4 k-mesh, spin-polarised) on 4 vCPUs (AMD EPYC).", "Our DFT code, r²SCAN relaxation (16 atoms, 4×4×4 k-mesh, 5 steps): 7 s on 4 vCPUs (AMD EPYC).", "Our DFT code, r²SCAN relaxation (16 atoms, 6×6×6 k-mesh, 2 steps): 7 s on 16 vCPUs (Intel Xeon).", "Our DFT code, r²SCAN single point with band energies, 4 runs (16 atoms, 4×4×4 k-mesh): from 7 s (bands at 12 k-points) to 8 s (bands at 15 k-points) on 4 vCPUs (AMD EPYC), summing to 31 s.", "Our DFT code, r²SCAN+SOC single point with band energies, 2 runs (16 atoms, 3×3×3 k-mesh): 5 s (with a search for the band edges over many further k-points) and 13 s (bands at 9 k-points) on 16 vCPUs (Intel Xeon).", "Together these used 10 vCPU-minutes."]}}